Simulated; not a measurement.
{"formula": "B2P2N2Br4Cl6", "space_group": "Cmce", "property": "Bader charges", "method": {"name": "r²SCAN+rVV10, with Bader's analysis of the density", "program": "our DFT code", "known_error": "In our tests on over 100 crystals, our DFT code's and VASP's mean charges of an element differed by 0.01 e in the median, and by about 0.3 e at most, in perchlorates, where our DFT code's match a calculation with all the electrons."}, "notes": ["A Bader charge is not an oxidation state: in a salt it's usually smaller, and in an alloy it also counts how the atoms share the space.", "Our own script averages the atoms' charges, and gives any maximum of the density on a bond between two like atoms of a non-metal or metalloid to those atoms.", "The remaining notes are on the crystal's structure and ground state.", "In a crystal of molecules, the gap in r²SCAN+rVV10 was typically 35 to 45% narrower than by G₀W₀ in our tests."], "values": {"mean_charges_e": {"B": 1.96, "P": 3.15, "N": -2.19, "Br": -0.59, "Cl": -0.58}, "mean_basin_volumes_Å3": {"B": 2.8, "P": 5.2, "N": 14.5, "Br": 38.4, "Cl": 30.9}}, "structure": {"cell": {"a": 13.199, "b": 11.894, "c": 10.058}, "sites": [["B", "8d", 0.0823, 0, 0], ["P", "8f", 0, 0.0018, 0.2618], ["N", "8f", 0, 0.0156, 0.1071], ["Br", "16g", 0.17, 0.1373, 0.9714], ["Cl", "8f", 0, 0.1544, 0.667], ["Cl", "16g", 0.1215, 0.0726, 0.3388]], "relaxed_in": "r²SCAN+rVV10", "starting_structure": "a measured one from the Crystallography Open Database"}, "ground_state": {"method": "r²SCAN+rVV10", "program": "our DFT code", "energy_above_hull_meV_per_atom": 53, "magnetic_order": "none"}, "notes_on_the_results": {"notes": ["The basins leave out 3% of the cell, where the density is under 0.001 electrons per bohr³."]}, "run_times": {"this_property": ["Our DFT code, r²SCAN+rVV10 single point with Bader charges (32 atoms, 60 k-points): 32 s on 16 vCPUs (AMD EPYC)."]}}